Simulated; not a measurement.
{"material": "amorphous Nb₀.₇Si₀.₃O₁.₇₁N₀.₄₃ on GaN", "family": "amorphous insulators on GaN and silicon carbide", "design": {"channel": "GaN", "host": "Nb", "guest": "Si", "share": 0.3, "nitrogen": 0.2}, "what": "one periodic stack of amorphous Nb₀.₇Si₀.₃O₁.₇₁N₀.₄₃ and GaN(0001), with two interfaces", "formula": "Ga120Nb25H18N137O68Si11", "method": "Quenched from the melt with the learned potential PET-MAD, and partly relaxed in r²SCAN with the channel's inner planes held. The barriers use this stack's line-up, HSE06 edges for the channel, and dielectric-dependent PBE0 edges for the vibrating glass. The channel is two mirrored halves, whose backs are capped with hydrogen and face each other across a gap.", "check_against_measurements": {"summary": "Barriers for holes were compared with 18 photoemission values from three groups, mostly of simple oxides on GaN. A change of insulator within one group's values was 0.63 eV off, against 1.03 eV for predicting no change, but among the metal oxides alone it was hardly better than predicting no change. Barriers for electrons failed the same check (1.6 eV off, no better than no change), and oxynitrides, the interface's own dipole and the other properties are unchecked.", "properties": {"barrier for holes": {"bar": "missed, with an error in a change of 0.63 eV, where 0.5 was allowed and predicting no change gives 1.03", "least_change_taken_as_resolved": "0.65 eV"}}, "failed": {"barrier for electrons": "an error in a change of 1.63 eV, against a bar of 0.50 and 1.60 for predicting no change"}}, "known_limit": "Against 12 measured cases on GaN and SiC, ten of this method's conduction edges were within about 0.8 eV, as often high as low. MgO's was about 3 eV too low, and that of an oxide of Al and Ti 1.5 eV too high. So a change in the barrier for electrons between insulators was no better than predicting none.", "caveats": ["By our own rule, a cell is partly crystallised if its cations' strongest Bragg peak is over half a perfect crystal's. Glassy ones have 0.15 to 0.4 of it, and some lie between.", "The hybrid's gaps of these glasses can miss those of real films by about 2 eV either way. Silica's is 9.9 eV against a measured 8.9 (Afanas'ev and Stesmans, 2000), and MgO's barriers on GaN are 2.3 eV for holes and 0.1 for electrons, against a measured 1.2 and 2.8 (Supardan and colleagues, 2019)."], "quench_ps": 13.8, "partly_crystallised": false, "strongest_bragg_peak_of_the_cations": 0.241, "barriers_ev": {"electrons": 0.784, "holes": 0.563}, "r2scan_gap_at_one_k_point_ev": 2.214, "largest_force_left_ev_angstrom": 0.212, "structure_from_learned_potential": {"lattice_angstrom": [[9.567, 5.524, 0.0], [-9.567, 5.524, 0.0], [0.0, 0.0, 48.851]], "sites_fractional": [["Ga", 0.9916, 0.4922, 0.5729], ["Ga", 0.1633, 0.8381, 0.5766], ["Ga", 0.9981, 0.0092, 0.574], ["Ga", 0.1707, 0.3414, 0.5707], ["Ga", 0.3337, 0.6703, 0.5768], ["Ga", 0.3276, 0.1742, 0.574], ["Ga", 0.5067, 0.5116, 0.5732], ["Ga", 0.6697, 0.8423, 0.5735], ["Ga", 0.505, 0.0049, 0.573], ["Ga", 0.6711, 0.3425, 0.575], ["Ga", 0.8411, 0.6712, 0.5774], ["Ga", 0.8376, 0.1932, 0.5736], ["N", 0.1634, 0.6678, 0.564], ["N", 0.3338, 0.0055, 0.5634], ["N", 0.1635, 0.1708, 0.5594], ["N", 0.3403, 0.5096, 0.5607], ["N", 0.4975, 0.8343, 0.561], ["N", 0.501, 0.3393, 0.5621], ["N", 0.6764, 0.6753, 0.5618], ["N", 0.8326, 0.0152, 0.5626], ["N", 0.6658, 0.1763, 0.5605], ["N", 0.8322, 0.507, 0.5601], ["N", 0.9994, 0.8409, 0.5622], ["N", 0.0056, 0.3384, 0.5577], ["Ga", 0.1665, 0.6668, 0.5224], ["Ga", 0.3329, 0.0005, 0.522], ["Ga", 0.166, 0.1667, 0.5203], ["Ga", 0.3349, 0.5021, 0.5209], ["Ga", 0.4993, 0.8325, 0.5213], ["Ga", 0.5006, 0.334, 0.5216], ["Ga", 0.6693, 0.6677, 0.5216], ["Ga", 0.8336, 0.0025, 0.5217], ["Ga", 0.667, 0.1684, 0.5208], ["Ga", 0.8326, 0.5011, 0.521], ["Ga", 0.9992, 0.8333, 0.522], ["Ga", 1.0, 0.3334, 0.5193], ["N", 0.0, 0.5, 0.5081], ["N", 0.1667, 0.8333, 0.5081], ["N", 0.0, 0.0, 0.5081], ["N", 0.1667, 0.3333, 0.5081], ["N", 0.3333, 0.6667, 0.5081], ["N", 0.3333, 0.1667, 0.5081], ["N", 0.5, 0.5, 0.5081], ["N", 0.6667, 0.8333, 0.5081], ["N", 0.5, 0.0, 0.5081], ["N", 0.6667, 0.3333, 0.5081], ["N", 0.8333, 0.6667, 0.5081], ["N", 0.8333, 0.1667, 0.5081], ["Ga", 0.0, 0.5, 0.468], ["Ga", 0.1667, 0.8333, 0.468], ["Ga", 0.0, 0.0, 0.468], ["Ga", 0.1667, 0.3333, 0.468], ["Ga", 0.3333, 0.6667, 0.468], ["Ga", 0.3333, 0.1667, 0.468], ["Ga", 0.5, 0.5, 0.468], ["Ga", 0.6667, 0.8333, 0.468], ["Ga", 0.5, 0.0, 0.468], ["Ga", 0.6667, 0.3333, 0.468], ["Ga", 0.8333, 0.6667, 0.468], ["Ga", 0.8333, 0.1667, 0.468], ["N", 0.1667, 0.6667, 0.4549], ["N", 0.3333, 1.0, 0.4549], ["N", 0.1667, 0.1667, 0.4549], ["N", 0.3333, 0.5, 0.4549], ["N", 0.5, 0.8333, 0.4549], ["N", 0.5, 0.3333, 0.4549], ["N", 0.6667, 0.6667, 0.4549], ["N", 0.8333, 1.0, 0.4549], ["N", 0.6667, 0.1667, 0.4549], ["N", 0.8333, 0.5, 0.4549], ["N", 0.0, 0.8333, 0.4549], ["N", 1.0, 0.3333, 0.4549], ["Ga", 0.1667, 0.6667, 0.4149], ["Ga", 0.3333, 1.0, 0.4149], ["Ga", 0.1667, 0.1667, 0.4149], ["Ga", 0.3333, 0.5, 0.4149], ["Ga", 0.5, 0.8333, 0.4149], ["Ga", 0.5, 0.3333, 0.4149], ["Ga", 0.6667, 0.6667, 0.4149], ["Ga", 0.8333, 1.0, 0.4149], ["Ga", 0.6667, 0.1667, 0.4149], ["Ga", 0.8333, 0.5, 0.4149], ["Ga", 0.0, 0.8333, 0.4149], ["Ga", 1.0, 0.3333, 0.4149], ["N", 0.0, 0.5, 0.4018], ["N", 0.1667, 0.8333, 0.4018], ["N", 0.0, 0.0, 0.4018], ["N", 0.1667, 0.3333, 0.4018], ["N", 0.3333, 0.6667, 0.4018], ["N", 0.3333, 0.1667, 0.4018], ["N", 0.5, 0.5, 0.4018], ["N", 0.6667, 0.8333, 0.4018], ["N", 0.5, 0.0, 0.4018], ["N", 0.6667, 0.3333, 0.4018], ["N", 0.8333, 0.6667, 0.4018], ["N", 0.8333, 0.1667, 0.4018], ["Ga", 0.0, 0.5, 0.3617], ["Ga", 0.1667, 0.8333, 0.3617], ["Ga", 0.0, 0.0, 0.3617], ["Ga", 0.1667, 0.3333, 0.3617], ["Ga", 0.3333, 0.6667, 0.3617], ["Ga", 0.3333, 0.1667, 0.3617], ["Ga", 0.5, 0.5, 0.3617], ["Ga", 0.6667, 0.8333, 0.3617], ["Ga", 0.5, 0.0, 0.3617], ["Ga", 0.6667, 0.3333, 0.3617], ["Ga", 0.8333, 0.6667, 0.3617], ["Ga", 0.8333, 0.1667, 0.3617], ["N", 0.1667, 0.6667, 0.3486], ["N", 0.3333, 1.0, 0.3486], ["N", 0.1667, 0.1667, 0.3486], ["N", 0.3333, 0.5, 0.3486], ["N", 0.5, 0.8333, 0.3486], ["N", 0.5, 0.3333, 0.3486], ["N", 0.6667, 0.6667, 0.3486], ["N", 0.8333, 1.0, 0.3486], ["N", 0.6667, 0.1667, 0.3486], ["N", 0.8333, 0.5, 0.3486], ["N", 0.0, 0.8333, 0.3486], ["N", 1.0, 0.3333, 0.3486], ["H", 0.3333, 1.0, 0.3277], ["H", 0.1667, 0.1667, 0.3277], ["H", 0.3333, 0.5, 0.3277], ["H", 0.5, 0.8333, 0.3277], ["H", 0.6667, 0.6667, 0.3277], ["H", 0.6667, 0.1667, 0.3277], ["H", 0.8333, 0.5, 0.3277], ["H", 0.0, 0.8333, 0.3277], ["H", 1.0, 0.3333, 0.3277], ["Ga", 0.0024, 0.5011, 0.0014], ["Ga", 0.1639, 0.8303, 0.0008], ["Ga", 0.0007, 0.0004, 0.999], ["Ga", 0.1622, 0.3324, 0.0022], ["Ga", 0.3325, 0.6693, 0.0019], ["Ga", 0.336, 0.1673, 0.002], ["Ga", 0.4961, 0.5006, 0.9969], ["Ga", 0.6637, 0.834, 0.0016], ["Ga", 0.4989, 0.0, 0.0014], ["Ga", 0.6769, 0.3379, 0.9971], ["Ga", 0.8277, 0.6654, 0.9982], ["Ga", 0.8311, 0.1633, 0.0013], ["N", 0.1659, 0.6668, 0.0145], ["N", 0.3307, 0.9992, 0.0137], ["N", 0.1658, 0.165, 0.0134], ["N", 0.3319, 0.4996, 0.013], ["N", 0.4998, 0.836, 0.0148], ["N", 0.5071, 0.3384, 0.0111], ["N", 0.6612, 0.6636, 0.0123], ["N", 0.8347, 0.9976, 0.0131], ["N", 0.666, 0.1682, 0.0126], ["N", 0.8351, 0.5044, 0.0128], ["N", 0.9963, 0.8319, 0.0116], ["N", 0.996, 0.3298, 0.014], ["Ga", 0.1666, 0.6666, 0.0538], ["Ga", 0.3329, 0.9996, 0.0536], ["Ga", 0.166, 0.1657, 0.0534], ["Ga", 0.3343, 0.5002, 0.0531], ["Ga", 0.5002, 0.8339, 0.054], ["Ga", 0.5026, 0.3355, 0.0522], ["Ga", 0.6658, 0.6655, 0.0526], ["Ga", 0.8339, 0.9996, 0.0532], ["Ga", 0.6665, 0.1676, 0.0529], ["Ga", 0.8331, 0.5007, 0.0527], ["Ga", 0.9989, 0.8328, 0.0525], ["Ga", 0.9994, 0.333, 0.0537], ["N", 0.0, 0.5, 0.0663], ["N", 0.1667, 0.8333, 0.0663], ["N", 0.0, 0.0, 0.0663], ["N", 0.1667, 0.3333, 0.0663], ["N", 0.3333, 0.6667, 0.0663], ["N", 0.3333, 0.1667, 0.0663], ["N", 0.5, 0.5, 0.0663], ["N", 0.6667, 0.8333, 0.0663], ["N", 0.5, 0.0, 0.0663], ["N", 0.6667, 0.3333, 0.0663], ["N", 0.8333, 0.6667, 0.0663], ["N", 0.8333, 0.1667, 0.0663], ["Ga", 0.0, 0.5, 0.1063], ["Ga", 0.1667, 0.8333, 0.1063], ["Ga", 0.0, 0.0, 0.1063], ["Ga", 0.1667, 0.3333, 0.1063], ["Ga", 0.3333, 0.6667, 0.1063], ["Ga", 0.3333, 0.1667, 0.1063], ["Ga", 0.5, 0.5, 0.1063], ["Ga", 0.6667, 0.8333, 0.1063], ["Ga", 0.5, 0.0, 0.1063], ["Ga", 0.6667, 0.3333, 0.1063], ["Ga", 0.8333, 0.6667, 0.1063], ["Ga", 0.8333, 0.1667, 0.1063], ["N", 0.1667, 0.6667, 0.1194], ["N", 0.3333, 1.0, 0.1194], ["N", 0.1667, 0.1667, 0.1194], ["N", 0.3333, 0.5, 0.1194], ["N", 0.5, 0.8333, 0.1194], ["N", 0.5, 0.3333, 0.1194], ["N", 0.6667, 0.6667, 0.1194], ["N", 0.8333, 1.0, 0.1194], ["N", 0.6667, 0.1667, 0.1194], ["N", 0.8333, 0.5, 0.1194], ["N", 0.0, 0.8333, 0.1194], ["N", 1.0, 0.3333, 0.1194], ["Ga", 0.1667, 0.6667, 0.1595], ["Ga", 0.3333, 1.0, 0.1595], ["Ga", 0.1667, 0.1667, 0.1595], ["Ga", 0.3333, 0.5, 0.1595], ["Ga", 0.5, 0.8333, 0.1595], ["Ga", 0.5, 0.3333, 0.1595], ["Ga", 0.6667, 0.6667, 0.1595], ["Ga", 0.8333, 1.0, 0.1595], ["Ga", 0.6667, 0.1667, 0.1595], ["Ga", 0.8333, 0.5, 0.1595], ["Ga", 0.0, 0.8333, 0.1595], ["Ga", 1.0, 0.3333, 0.1595], ["N", 0.0, 0.5, 0.1726], ["N", 0.1667, 0.8333, 0.1726], ["N", 0.0, 0.0, 0.1726], ["N", 0.1667, 0.3333, 0.1726], ["N", 0.3333, 0.6667, 0.1726], ["N", 0.3333, 0.1667, 0.1726], ["N", 0.5, 0.5, 0.1726], ["N", 0.6667, 0.8333, 0.1726], ["N", 0.5, 0.0, 0.1726], ["N", 0.6667, 0.3333, 0.1726], ["N", 0.8333, 0.6667, 0.1726], ["N", 0.8333, 0.1667, 0.1726], ["Ga", 0.0, 0.5, 0.2127], ["Ga", 0.1667, 0.8333, 0.2127], ["Ga", 0.0, 0.0, 0.2127], ["Ga", 0.1667, 0.3333, 0.2127], ["Ga", 0.3333, 0.6667, 0.2127], ["Ga", 0.3333, 0.1667, 0.2127], ["Ga", 0.5, 0.5, 0.2127], ["Ga", 0.6667, 0.8333, 0.2127], ["Ga", 0.5, 0.0, 0.2127], ["Ga", 0.6667, 0.3333, 0.2127], ["Ga", 0.8333, 0.6667, 0.2127], ["Ga", 0.8333, 0.1667, 0.2127], ["N", 0.1667, 0.6667, 0.2258], ["N", 0.3333, 1.0, 0.2258], ["N", 0.1667, 0.1667, 0.2258], ["N", 0.3333, 0.5, 0.2258], ["N", 0.5, 0.8333, 0.2258], ["N", 0.5, 0.3333, 0.2258], ["N", 0.6667, 0.6667, 0.2258], ["N", 0.8333, 1.0, 0.2258], ["N", 0.6667, 0.1667, 0.2258], ["N", 0.8333, 0.5, 0.2258], ["N", 0.0, 0.8333, 0.2258], ["N", 1.0, 0.3333, 0.2258], ["H", 0.3333, 1.0, 0.2466], ["H", 0.1667, 0.1667, 0.2466], ["H", 0.3333, 0.5, 0.2466], ["H", 0.5, 0.8333, 0.2466], ["H", 0.6667, 0.6667, 0.2466], ["H", 0.6667, 0.1667, 0.2466], ["H", 0.8333, 0.5, 0.2466], ["H", 0.0, 0.8333, 0.2466], ["H", 1.0, 0.3333, 0.2466], ["O", 0.7541, 0.9686, 0.8219], ["O", 0.6134, 0.0517, 0.9132], ["O", 0.1189, 0.4148, 0.6803], ["Si", 0.1478, 0.1417, 0.6294], ["Nb", 0.3018, 0.31, 0.9457], ["Si", 0.1824, 0.831, 0.7928], ["O", 0.1771, 0.2273, 0.7036], ["N", 0.7389, 0.2122, 0.6559], ["Nb", 0.014, 0.2358, 0.7881], ["N", 0.8822, 0.6424, 0.6153], ["N", 0.568, 0.8774, 0.8685], ["O", 0.9317, 0.7902, 0.7253], ["Nb", 0.2972, 0.8604, 0.6936], ["Nb", 0.7937, 0.9704, 0.8596], ["N", 0.2981, 0.2253, 0.8262], ["O", 0.0529, 0.0982, 0.8011], ["O", 0.9182, 0.1518, 0.6845], ["Si", 0.6901, 0.0122, 0.7964], ["O", 0.1991, 0.1909, 0.9147], ["N", 0.695, 0.5284, 0.8921], ["O", 0.7573, 0.127, 0.8682], ["O", 0.3713, 0.5025, 0.8004], ["O", 0.128, 0.2559, 0.6486], ["N", 0.1003, 0.3153, 0.7541], ["Nb", 0.6189, 0.5847, 0.8662], ["O", 0.8782, 0.3603, 0.6008], ["O", 0.015, 0.4859, 0.9648], ["Nb", 0.7972, 0.1311, 0.9273], ["Nb", 0.5669, 0.0703, 0.6432], ["Nb", 0.4387, 0.6477, 0.6926], ["O", 0.5432, 0.0739, 0.7543], ["O", 0.6682, 0.8169, 0.6106], ["N", 0.0583, 0.5351, 0.6427], ["O", 0.1756, 0.8175, 0.9631], ["N", 0.8821, 0.0404, 0.9078], ["O", 0.8155, 0.1263, 0.9639], ["Nb", 0.0266, 0.0174, 0.9226], ["Nb", 0.4723, 0.3436, 0.6293], ["Nb", 0.0455, 0.8385, 0.6455], ["N", 0.3525, 0.6655, 0.6163], ["O", 0.3593, 0.5212, 0.7237], ["O", 0.7951, 0.6611, 0.9606], ["Nb", 0.2407, 0.5536, 0.8127], ["O", 0.99, 0.0504, 0.8545], ["Nb", 0.8094, 0.6591, 0.9223], ["N", 0.3786, 0.5417, 0.6611], ["O", 0.2138, 0.8652, 0.7274], ["O", 0.4642, 0.8334, 0.717], ["O", 0.3609, 0.3154, 0.7643], ["O", 0.7515, 0.782, 0.861], ["N", 0.2985, 0.2293, 0.61], ["O", 0.2117, 0.0103, 0.8666], ["O", 0.2997, 0.9457, 0.9135], ["Si", 0.8063, 0.2097, 0.6868], ["O", 0.8172, 0.155, 0.783], ["O", 0.6342, 0.8273, 0.9643], ["O", 0.2264, 0.714, 0.7998], ["Nb", 0.3327, 0.8504, 0.9439], ["O", 0.5173, 0.2445, 0.7925], ["O", 0.0603, 0.7636, 0.7694], ["O", 0.566, 0.0397, 0.8061], ["O", 0.5796, 0.0192, 0.6078], ["O", 0.6608, 0.7169, 0.9181], ["Si", 0.8835, 0.4315, 0.9449], ["O", 0.3404, 0.1909, 0.964], ["Nb", 0.3953, 0.7196, 0.8778], ["Si", 0.053, 0.7576, 0.7365], ["Si", 0.0841, 0.253, 0.6814], ["Nb", 0.1983, 0.4868, 0.6383], ["O", 0.1603, 0.3115, 0.964], ["O", 0.4749, 0.0718, 0.8716], ["O", 0.0126, 0.0365, 0.6116], ["O", 0.4735, 0.9901, 0.9636], ["O", 0.2831, 0.8077, 0.8696], ["O", 0.5221, 0.5288, 0.6131], ["Si", 0.3113, 0.9589, 0.8803], ["Si", 0.5962, 0.0372, 0.8795], ["O", 0.1529, 0.3922, 0.6057], ["O", 0.3198, 0.9765, 0.784], ["O", 0.4319, 0.1282, 0.6398], ["O", 0.9657, 0.8333, 0.91], ["O", 0.5853, 0.7899, 0.6675], ["Nb", 0.7957, 0.7978, 0.7024], ["O", 0.018, 0.6127, 0.7214], ["N", 0.4554, 0.4984, 0.9558], ["O", 0.6866, 0.1123, 0.7084], ["O", 0.9058, 0.5588, 0.9251], ["O", 0.4483, 0.9204, 0.6652], ["O", 0.5722, 0.4785, 0.8317], ["O", 0.8894, 0.3221, 0.922], ["O", 0.8606, 0.5322, 0.6689], ["Nb", 0.2583, 0.339, 0.7374], ["O", 0.7603, 0.9256, 0.7199], ["O", 0.2585, 0.6644, 0.6904], ["N", 0.1664, 0.0434, 0.6542], ["O", 0.4546, 0.5742, 0.8793], ["O", 0.2678, 0.5825, 0.8492], ["Nb", 0.4347, 0.356, 0.8051], ["O", 0.7333, 0.3526, 0.9607], ["Si", 0.4855, 0.0891, 0.7844], ["Nb", 0.616, 0.9712, 0.7353], ["Nb", 0.0272, 0.5389, 0.6861], ["O", 0.6373, 0.9032, 0.7708], ["O", 0.1155, 0.8825, 0.817], ["Nb", 0.8556, 0.4778, 0.6315], ["O", 0.6486, 0.356, 0.6146], ["O", 0.8789, 0.8227, 0.6675], ["O", 0.3578, 0.0624, 0.6924], ["O", 0.1507, 0.8555, 0.6139], ["O", 0.0099, 0.0048, 0.9598], ["O", 0.3486, 0.698, 0.9648], ["O", 0.8906, 0.3634, 0.7005], ["Nb", 0.1371, 0.0494, 0.8334], ["Nb", 0.5124, 0.6888, 0.9411], ["N", 0.3966, 0.7404, 0.9166], ["Si", 0.3354, 0.136, 0.6666], ["Nb", 0.5212, 0.6943, 0.6328], ["N", 0.0699, 0.3913, 0.8105], ["N", 0.128, 0.784, 0.6724], ["O", 0.6199, 0.6446, 0.7041], ["N", 0.4175, 0.314, 0.6648]]}, "structure_after_r2scan": {"lattice_angstrom": [[9.567, 5.524, 0.0], [-9.567, 5.524, 0.0], [0.0, 0.0, 48.851]], "sites_fractional": [["Ga", 0.9921, 0.4879, 0.5722], ["Ga", 0.1669, 0.8348, 0.5754], ["Ga", 0.0004, 0.0034, 0.5747], ["Ga", 0.1701, 0.3355, 0.5707], ["Ga", 0.3314, 0.663, 0.5766], ["Ga", 0.3296, 0.1715, 0.5742], ["Ga", 0.5076, 0.51, 0.575], ["Ga", 0.668, 0.838, 0.575], ["Ga", 0.5056, 0.0016, 0.5729], ["Ga", 0.6713, 0.3386, 0.5744], ["Ga", 0.8447, 0.668, 0.5775], ["Ga", 0.8382, 0.1893, 0.5743], ["N", 0.1637, 0.6633, 0.5631], ["N", 0.3363, 0.0041, 0.5626], ["N", 0.1638, 0.1655, 0.5597], ["N", 0.3401, 0.5038, 0.561], ["N", 0.4968, 0.8291, 0.5612], ["N", 0.5018, 0.3382, 0.5622], ["N", 0.6776, 0.6732, 0.5627], ["N", 0.8338, 0.0109, 0.5638], ["N", 0.6672, 0.173, 0.5602], ["N", 0.833, 0.5036, 0.56], ["N", 0.0012, 0.837, 0.5618], ["N", 0.0059, 0.3342, 0.5575], ["Ga", 0.1667, 0.6662, 0.5221], ["Ga", 0.3335, 0.0006, 0.5218], ["Ga", 0.1659, 0.166, 0.5205], ["Ga", 0.3351, 0.5014, 0.5212], ["Ga", 0.4992, 0.8318, 0.5214], ["Ga", 0.5005, 0.3344, 0.5218], ["Ga", 0.6691, 0.6673, 0.5222], ["Ga", 0.8336, 0.0021, 0.5223], ["Ga", 0.6671, 0.1681, 0.5208], ["Ga", 0.8327, 0.5009, 0.5209], ["Ga", 0.9993, 0.833, 0.5219], ["Ga", 0.0002, 0.3331, 0.5192], ["N", 0.0, 0.5, 0.5081], ["N", 0.1667, 0.8333, 0.5081], ["N", 0.0, 0.0, 0.5081], ["N", 0.1667, 0.3333, 0.5081], ["N", 0.3333, 0.6667, 0.5081], ["N", 0.3333, 0.1667, 0.5081], ["N", 0.5, 0.5, 0.5081], ["N", 0.6667, 0.8333, 0.5081], ["N", 0.5, 0.0, 0.5081], ["N", 0.6667, 0.3333, 0.5081], ["N", 0.8333, 0.6667, 0.5081], ["N", 0.8333, 0.1667, 0.5081], ["Ga", 0.0, 0.5, 0.468], ["Ga", 0.1667, 0.8333, 0.468], ["Ga", 0.0, 0.0, 0.468], ["Ga", 0.1667, 0.3333, 0.468], ["Ga", 0.3333, 0.6667, 0.468], ["Ga", 0.3333, 0.1667, 0.468], ["Ga", 0.5, 0.5, 0.468], ["Ga", 0.6667, 0.8333, 0.468], ["Ga", 0.5, 0.0, 0.468], ["Ga", 0.6667, 0.3333, 0.468], ["Ga", 0.8333, 0.6667, 0.468], ["Ga", 0.8333, 0.1667, 0.468], ["N", 0.1667, 0.6667, 0.4549], ["N", 0.3333, 1.0, 0.4549], ["N", 0.1667, 0.1667, 0.4549], ["N", 0.3333, 0.5, 0.4549], ["N", 0.5, 0.8333, 0.4549], ["N", 0.5, 0.3333, 0.4549], ["N", 0.6667, 0.6667, 0.4549], ["N", 0.8333, 1.0, 0.4549], ["N", 0.6667, 0.1667, 0.4549], ["N", 0.8333, 0.5, 0.4549], ["N", 0.0, 0.8333, 0.4549], ["N", 1.0, 0.3333, 0.4549], ["Ga", 0.1667, 0.6667, 0.4149], ["Ga", 0.3333, 1.0, 0.4149], ["Ga", 0.1667, 0.1667, 0.4149], ["Ga", 0.3333, 0.5, 0.4149], ["Ga", 0.5, 0.8333, 0.4149], ["Ga", 0.5, 0.3333, 0.4149], ["Ga", 0.6667, 0.6667, 0.4149], ["Ga", 0.8333, 1.0, 0.4149], ["Ga", 0.6667, 0.1667, 0.4149], ["Ga", 0.8333, 0.5, 0.4149], ["Ga", 0.0, 0.8333, 0.4149], ["Ga", 1.0, 0.3333, 0.4149], ["N", 0.0, 0.5, 0.4018], ["N", 0.1667, 0.8333, 0.4018], ["N", 0.0, 0.0, 0.4018], ["N", 0.1667, 0.3333, 0.4018], ["N", 0.3333, 0.6667, 0.4018], ["N", 0.3333, 0.1667, 0.4018], ["N", 0.5, 0.5, 0.4018], ["N", 0.6667, 0.8333, 0.4018], ["N", 0.5, 0.0, 0.4018], ["N", 0.6667, 0.3333, 0.4018], ["N", 0.8333, 0.6667, 0.4018], ["N", 0.8333, 0.1667, 0.4018], ["Ga", 0.0, 0.5, 0.3617], ["Ga", 0.1667, 0.8333, 0.3617], ["Ga", 0.0, 0.0, 0.3617], ["Ga", 0.1667, 0.3333, 0.3617], ["Ga", 0.3333, 0.6667, 0.3617], ["Ga", 0.3333, 0.1667, 0.3617], ["Ga", 0.5, 0.5, 0.3617], ["Ga", 0.6667, 0.8333, 0.3617], ["Ga", 0.5, 0.0, 0.3617], ["Ga", 0.6667, 0.3333, 0.3617], ["Ga", 0.8333, 0.6667, 0.3617], ["Ga", 0.8333, 0.1667, 0.3617], ["N", 0.1667, 0.6667, 0.3486], ["N", 0.3333, 1.0, 0.3486], ["N", 0.1667, 0.1667, 0.3486], ["N", 0.3333, 0.5, 0.3486], ["N", 0.5, 0.8333, 0.3486], ["N", 0.5, 0.3333, 0.3486], ["N", 0.6667, 0.6667, 0.3486], ["N", 0.8333, 1.0, 0.3486], ["N", 0.6667, 0.1667, 0.3486], ["N", 0.8333, 0.5, 0.3486], ["N", 0.0, 0.8333, 0.3486], ["N", 1.0, 0.3333, 0.3486], ["H", 0.3333, 1.0, 0.3277], ["H", 0.1667, 0.1667, 0.3277], ["H", 0.3333, 0.5, 0.3277], ["H", 0.5, 0.8333, 0.3277], ["H", 0.6667, 0.6667, 0.3277], ["H", 0.6667, 0.1667, 0.3277], ["H", 0.8333, 0.5, 0.3277], ["H", 0.0, 0.8333, 0.3277], ["H", 1.0, 0.3333, 0.3277], ["Ga", 0.0006, 0.4972, 0.0008], ["Ga", 0.1635, 0.8276, 0.0005], ["Ga", 0.0011, 0.998, 0.9991], ["Ga", 0.1627, 0.3301, 0.0019], ["Ga", 0.3327, 0.6669, 0.002], ["Ga", 0.335, 0.1656, 0.0024], ["Ga", 0.4961, 0.4983, 0.9969], ["Ga", 0.6633, 0.832, 0.0011], ["Ga", 0.4979, 0.9976, 0.0004], ["Ga", 0.6745, 0.3356, 0.9974], ["Ga", 0.8272, 0.6633, 0.998], ["Ga", 0.8302, 0.1613, 0.0015], ["N", 0.1646, 0.6633, 0.0142], ["N", 0.3303, 0.9967, 0.0134], ["N", 0.1656, 0.1631, 0.0137], ["N", 0.3317, 0.4974, 0.0131], ["N", 0.4998, 0.8349, 0.0146], ["N", 0.5061, 0.3366, 0.0116], ["N", 0.6612, 0.6623, 0.0123], ["N", 0.8344, 0.9953, 0.0132], ["N", 0.6641, 0.1657, 0.0127], ["N", 0.8347, 0.5023, 0.0127], ["N", 0.9964, 0.8292, 0.0118], ["N", 0.9963, 0.3274, 0.014], ["Ga", 0.1662, 0.6661, 0.0536], ["Ga", 0.333, 0.9991, 0.0533], ["Ga", 0.1659, 0.1657, 0.0534], ["Ga", 0.3341, 0.4999, 0.053], ["Ga", 0.5003, 0.8341, 0.0537], ["Ga", 0.5025, 0.3355, 0.0522], ["Ga", 0.6657, 0.6654, 0.0524], ["Ga", 0.8338, 0.9991, 0.0531], ["Ga", 0.6658, 0.1671, 0.0528], ["Ga", 0.8332, 0.5007, 0.0525], ["Ga", 0.9989, 0.8323, 0.0524], ["Ga", 0.9996, 0.3328, 0.0536], ["N", 0.0, 0.5, 0.0663], ["N", 0.1667, 0.8333, 0.0663], ["N", 0.0, 0.0, 0.0663], ["N", 0.1667, 0.3333, 0.0663], ["N", 0.3333, 0.6667, 0.0663], ["N", 0.3333, 0.1667, 0.0663], ["N", 0.5, 0.5, 0.0663], ["N", 0.6667, 0.8333, 0.0663], ["N", 0.5, 0.0, 0.0663], ["N", 0.6667, 0.3333, 0.0663], ["N", 0.8333, 0.6667, 0.0663], ["N", 0.8333, 0.1667, 0.0663], ["Ga", 0.0, 0.5, 0.1063], ["Ga", 0.1667, 0.8333, 0.1063], ["Ga", 0.0, 0.0, 0.1063], ["Ga", 0.1667, 0.3333, 0.1063], ["Ga", 0.3333, 0.6667, 0.1063], ["Ga", 0.3333, 0.1667, 0.1063], ["Ga", 0.5, 0.5, 0.1063], ["Ga", 0.6667, 0.8333, 0.1063], ["Ga", 0.5, 0.0, 0.1063], ["Ga", 0.6667, 0.3333, 0.1063], ["Ga", 0.8333, 0.6667, 0.1063], ["Ga", 0.8333, 0.1667, 0.1063], ["N", 0.1667, 0.6667, 0.1194], ["N", 0.3333, 1.0, 0.1194], ["N", 0.1667, 0.1667, 0.1194], ["N", 0.3333, 0.5, 0.1194], ["N", 0.5, 0.8333, 0.1194], ["N", 0.5, 0.3333, 0.1194], ["N", 0.6667, 0.6667, 0.1194], ["N", 0.8333, 1.0, 0.1194], ["N", 0.6667, 0.1667, 0.1194], ["N", 0.8333, 0.5, 0.1194], ["N", 0.0, 0.8333, 0.1194], ["N", 1.0, 0.3333, 0.1194], ["Ga", 0.1667, 0.6667, 0.1595], ["Ga", 0.3333, 1.0, 0.1595], ["Ga", 0.1667, 0.1667, 0.1595], ["Ga", 0.3333, 0.5, 0.1595], ["Ga", 0.5, 0.8333, 0.1595], ["Ga", 0.5, 0.3333, 0.1595], ["Ga", 0.6667, 0.6667, 0.1595], ["Ga", 0.8333, 1.0, 0.1595], ["Ga", 0.6667, 0.1667, 0.1595], ["Ga", 0.8333, 0.5, 0.1595], ["Ga", 0.0, 0.8333, 0.1595], ["Ga", 1.0, 0.3333, 0.1595], ["N", 0.0, 0.5, 0.1726], ["N", 0.1667, 0.8333, 0.1726], ["N", 0.0, 0.0, 0.1726], ["N", 0.1667, 0.3333, 0.1726], ["N", 0.3333, 0.6667, 0.1726], ["N", 0.3333, 0.1667, 0.1726], ["N", 0.5, 0.5, 0.1726], ["N", 0.6667, 0.8333, 0.1726], ["N", 0.5, 0.0, 0.1726], ["N", 0.6667, 0.3333, 0.1726], ["N", 0.8333, 0.6667, 0.1726], ["N", 0.8333, 0.1667, 0.1726], ["Ga", 0.0, 0.5, 0.2127], ["Ga", 0.1667, 0.8333, 0.2127], ["Ga", 0.0, 0.0, 0.2127], ["Ga", 0.1667, 0.3333, 0.2127], ["Ga", 0.3333, 0.6667, 0.2127], ["Ga", 0.3333, 0.1667, 0.2127], ["Ga", 0.5, 0.5, 0.2127], ["Ga", 0.6667, 0.8333, 0.2127], ["Ga", 0.5, 0.0, 0.2127], ["Ga", 0.6667, 0.3333, 0.2127], ["Ga", 0.8333, 0.6667, 0.2127], ["Ga", 0.8333, 0.1667, 0.2127], ["N", 0.1667, 0.6667, 0.2258], ["N", 0.3333, 1.0, 0.2258], ["N", 0.1667, 0.1667, 0.2258], ["N", 0.3333, 0.5, 0.2258], ["N", 0.5, 0.8333, 0.2258], ["N", 0.5, 0.3333, 0.2258], ["N", 0.6667, 0.6667, 0.2258], ["N", 0.8333, 1.0, 0.2258], ["N", 0.6667, 0.1667, 0.2258], ["N", 0.8333, 0.5, 0.2258], ["N", 0.0, 0.8333, 0.2258], ["N", 1.0, 0.3333, 0.2258], ["H", 0.3333, 1.0, 0.2466], ["H", 0.1667, 0.1667, 0.2466], ["H", 0.3333, 0.5, 0.2466], ["H", 0.5, 0.8333, 0.2466], ["H", 0.6667, 0.6667, 0.2466], ["H", 0.6667, 0.1667, 0.2466], ["H", 0.8333, 0.5, 0.2466], ["H", 0.0, 0.8333, 0.2466], ["H", 1.0, 0.3333, 0.2466], ["O", 0.7363, 0.9099, 0.8169], ["O", 0.6064, 0.0158, 0.9109], ["O", 0.1163, 0.3836, 0.6814], ["Si", 0.1565, 0.1212, 0.6301], ["Nb", 0.3042, 0.3025, 0.9451], ["Si", 0.1622, 0.7812, 0.7911], ["O", 0.18, 0.1998, 0.7043], ["N", 0.7246, 0.1528, 0.6565], ["Nb", 0.9931, 0.1875, 0.7863], ["N", 0.8946, 0.6441, 0.6153], ["N", 0.5529, 0.8299, 0.8676], ["O", 0.9287, 0.7666, 0.7209], ["Nb", 0.288, 0.8127, 0.6876], ["Nb", 0.766, 0.9138, 0.8541], ["N", 0.2744, 0.1713, 0.825], ["O", 0.0319, 0.0522, 0.7999], ["O", 0.9202, 0.1178, 0.6858], ["Si", 0.6695, 0.9575, 0.7926], ["O", 0.2045, 0.1805, 0.9149], ["N", 0.6798, 0.5018, 0.8946], ["O", 0.7437, 0.0752, 0.8643], ["O", 0.3425, 0.4477, 0.8026], ["O", 0.1298, 0.2285, 0.6496], ["N", 0.0975, 0.2852, 0.7548], ["Nb", 0.5952, 0.535, 0.8663], ["O", 0.8765, 0.352, 0.6002], ["O", 0.0021, 0.467, 0.9646], ["Nb", 0.7852, 0.114, 0.9282], ["Nb", 0.5503, 0.0289, 0.6435], ["Nb", 0.454, 0.6168, 0.6946], ["O", 0.5241, 0.024, 0.7535], ["O", 0.6512, 0.8071, 0.6122], ["N", 0.0469, 0.4976, 0.643], ["O", 0.1741, 0.8079, 0.963], ["N", 0.8931, 0.043, 0.9125], ["O", 0.803, 0.1168, 0.965], ["Nb", 0.0312, 0.0069, 0.9234], ["Nb", 0.4775, 0.3382, 0.6294], ["Nb", 0.0472, 0.8217, 0.6425], ["N", 0.3314, 0.6334, 0.6156], ["O", 0.3623, 0.4956, 0.7253], ["O", 0.7924, 0.6562, 0.9607], ["Nb", 0.209, 0.4965, 0.8134], ["O", 0.9637, 0.9913, 0.8539], ["Nb", 0.8017, 0.647, 0.9222], ["N", 0.3786, 0.5273, 0.6612], ["O", 0.2091, 0.8431, 0.7201], ["O", 0.462, 0.7949, 0.713], ["O", 0.3515, 0.2757, 0.7646], ["O", 0.7248, 0.726, 0.8574], ["N", 0.3023, 0.2214, 0.6106], ["O", 0.1977, 0.9672, 0.8644], ["O", 0.2913, 0.919, 0.9116], ["Si", 0.8016, 0.1668, 0.6868], ["O", 0.7961, 0.0931, 0.7773], ["O", 0.6296, 0.8182, 0.9641], ["O", 0.191, 0.6546, 0.7992], ["Nb", 0.3281, 0.8354, 0.9433], ["O", 0.4986, 0.1933, 0.7925], ["O", 0.0597, 0.736, 0.7646], ["O", 0.5564, 0.9942, 0.805], ["O", 0.5811, 0.0117, 0.6069], ["O", 0.6577, 0.7094, 0.9175], ["Si", 0.8712, 0.4186, 0.9445], ["O", 0.3428, 0.1871, 0.9646], ["Nb", 0.3744, 0.6753, 0.8775], ["Si", 0.0507, 0.7357, 0.7316], ["Si", 0.0856, 0.2238, 0.6821], ["Nb", 0.194, 0.4597, 0.6378], ["O", 0.1646, 0.3046, 0.9641], ["O", 0.4658, 0.03, 0.8694], ["O", 0.0217, 0.0093, 0.6127], ["O", 0.4699, 0.9792, 0.9626], ["O", 0.2696, 0.7684, 0.8688], ["O", 0.5185, 0.5236, 0.6146], ["Si", 0.3014, 0.9224, 0.8782], ["Si", 0.5861, 0.9935, 0.8775], ["O", 0.1379, 0.3546, 0.6066], ["O", 0.3067, 0.9242, 0.785], ["O", 0.4453, 0.1206, 0.6339], ["O", 0.9564, 0.8202, 0.91], ["O", 0.614, 0.7557, 0.6717], ["Nb", 0.783, 0.7626, 0.6984], ["O", 0.0107, 0.5847, 0.7185], ["N", 0.4573, 0.4926, 0.9564], ["O", 0.6885, 0.0793, 0.7101], ["O", 0.9026, 0.5508, 0.9255], ["O", 0.4454, 0.8352, 0.6555], ["O", 0.5472, 0.4173, 0.8338], ["O", 0.866, 0.3043, 0.9217], ["O", 0.8465, 0.4984, 0.6676], ["Nb", 0.2561, 0.3102, 0.7379], ["O", 0.7475, 0.8802, 0.7202], ["O", 0.2441, 0.6265, 0.6909], ["N", 0.1823, 0.0245, 0.6543], ["O", 0.4368, 0.5334, 0.881], ["O", 0.2431, 0.5348, 0.8497], ["Nb", 0.4165, 0.3054, 0.8054], ["O", 0.7226, 0.3486, 0.9609], ["Si", 0.4701, 0.0403, 0.7838], ["Nb", 0.6053, 0.9285, 0.7342], ["Nb", 0.0157, 0.4985, 0.685], ["O", 0.6038, 0.84, 0.7689], ["O", 0.0886, 0.8296, 0.8147], ["Nb", 0.8555, 0.4703, 0.6302], ["O", 0.6556, 0.3612, 0.6137], ["O", 0.8851, 0.8011, 0.6651], ["O", 0.4092, 0.0241, 0.6807], ["O", 0.1655, 0.8471, 0.6124], ["O", 0.0189, 0.9963, 0.9608], ["O", 0.346, 0.6889, 0.9649], ["O", 0.8787, 0.3255, 0.6986], ["Nb", 0.1118, 0.996, 0.8317], ["Nb", 0.5105, 0.6782, 0.9406], ["N", 0.3829, 0.7133, 0.916], ["Si", 0.3553, 0.1125, 0.6626], ["Nb", 0.5047, 0.6947, 0.6353], ["N", 0.0389, 0.329, 0.8119], ["N", 0.1239, 0.7502, 0.6675], ["O", 0.6198, 0.5927, 0.7046], ["N", 0.4289, 0.2896, 0.6651]]}, "definitions": "The barrier for holes is the channel's valence edge less the insulator's, and that for electrons is the insulator's conduction edge less the channel's. By our own rule, the glass's valence edge passes over one filled level for every 20 anions, which in oxides usually puts it 0.2 to 0.7 eV under the highest, and with nitrogen can put it further. Its conduction edge passes over up to as many empty levels that are spread over fewer than ten atoms.", "run_times": ["r²SCAN and HSE06 on the channel's crystal (4 atoms): 11 s on 16 vCPUs (Intel Xeon).", "melt, quench and vibrations of the glass with PET-MAD, 6 runs (107 atoms): 812 to 2,310 s each on 4 vCPUs (AMD EPYC, Intel Xeon).", "r²SCAN relaxation of the glass in the DFT code, 6 runs (107 atoms): 231 to 570 s each on 16 vCPUs (AMD EPYC, Intel Xeon).", "levels of the glass in the DFT code, once with HSE06 and twice with dielectric-dependent PBE0, 6 runs (107 atoms): 359 to 944 s each on 16 vCPUs (AMD EPYC, Intel Xeon).", "melt and quench of the insulator on the channel with PET-MAD, 10 runs (289 atoms): 555 to 2,943 s each on 16 vCPUs (AMD EPYC, Intel Xeon).", "r²SCAN relaxation of the stack in the DFT code, 10 runs (379 atoms): 423 to 1,309 s each on 16 vCPUs (AMD EPYC, Intel Xeon)."]}